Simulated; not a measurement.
{"formula": "La2SnO5", "space_group": "Pbam", "property": "large polarons", "method": {"name": "r²SCAN, by Fröhlich's model and Feynman's solution of it, from the band masses, the Born charges and the vibrations at Γ", "program": "dft", "known_error": "In our tests on six simple semiconductors and halides, the electrons' coupling lay within 20% of the value that follows from measurements in five (listed by Devreese, arXiv:cond-mat/0004497) and was half of it in CuCl (whose measured phonon we took from memory), and holes, edges of d or f bands and compounds of Pb, Bi or Po weren't tested."}, "notes": ["Spin–orbit coupling is left out. Where an edge is made of the levels of Sn, other than s levels, it can change that carrier's mass severalfold, and the other values change with the mass.", "Masses are in electron masses, at the polar phonons' energy from each band edge, and α is the Fröhlich coupling. The model leaves out short-range forces, which can trap a carrier whatever its α.", "Here k is in the reciprocal vectors of the cell that is given.", "The remaining notes are on the crystal's structure and ground state.", "The gap in r²SCAN is typically 20 to 30% too narrow, by our tests."], "values": {"electron_frohlich_coupling": 1.58, "electron_polaron_binding_meV": 103, "electron_polaron_mass_m_e": 0.57, "hole_frohlich_coupling": 3.49, "hole_polaron_binding_meV": 236, "hole_polaron_mass_m_e": 5.0, "mean_longitudinal_polar_phonon_meV": 64}, "structure": {"cell": {"a": 6.606, "b": 9.72, "c": 3.393}, "sites": [["La", "4g", 0.0582, 0.3322, 0], ["Sn", "2b", 0, 0, 0.5], ["O", "2d", 0, 0.5, 0.5], ["O", "4g", 0.1692, 0.0732, 0], ["O", "4h", 0.1455, 0.8111, 0.5]], "relaxed_in": "r²SCAN", "starting_structure": "a calculated one from the Open Quantum Materials Database"}, "ground_state": {"method": "r²SCAN", "program": "dft", "energy_above_hull_meV_per_atom": 80, "magnetic_order": "none"}, "notes_on_the_results": {"notes": ["ε∞ is 4.76 and ε₀ is 21.3, and 1/ε∞ − 1/ε₀, as a mean over directions, is 0.163. The longitudinal polar modes that screen most lie between 45 and 74 meV.", "Electrons, at Γ: the conductivity mass is 0.43, and α uses ⟨√m⟩² = 0.43. Summed over the polar modes, α is 1.58, and with a mean phonon of 64 meV the length √(ħ/2mω) is 11.7 Å. The polaron is bound by 103 meV, and its mass is 0.57.", "Holes, at a point near k = (0, 0, 0.11): the conductivity mass is 1.9, and α uses ⟨√m⟩² = 2.1. Summed over the polar modes, α is 3.49, and with a mean phonon of 64 meV the length √(ħ/2mω) is 5.3 Å. The polaron is bound by 236 meV, and its mass is 5.0. With the band's anisotropy, the coupling is taken to add to the polaron's mass as α = 4.01 would in a round band. By direction and band, the masses run from about 1.1 to 3.9 or more, so one mass stands for them only roughly. So heavy a carrier, with so short a length, may really be a small polaron, which this model doesn't describe. At Γ the valence bands are within 0.03 eV of this edge, which a parabola with that conductivity mass wouldn't be, so the holes' values are rough."]}, "run_times": {"this_property": ["r²SCAN DFPT Γ-point phonons, permittivity and Born charges with their ground state (16 atoms, 72 k-points, further k-points of its own for the field's response): 60 s on 16 vCPUs (Intel Xeon).", "r²SCAN single point with band energies, 2 runs (16 atoms, 48 k-points): 12 s (bands at 4 k-points) and 23 s (bands at 56 k-points) on 4 vCPUs (Intel Xeon).", "r²SCAN single point with band energies (16 atoms, 48 k-points, bands at 105 k-points): 12 s on 16 vCPUs (Intel Xeon).", "Together these used 22 vCPU-minutes."]}}